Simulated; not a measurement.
{"formula": "Sc12Ni6Au", "space_group": "Im-3", "property": "magnetic ground state among collinear orders", "method": {"name": "r²SCAN", "program": "dft", "known_error": "On metals with no moment on V to Ni or in an f shell in our tests, it told rightly whether a magnet has a net moment or is an antiferromagnet in 4 of 7, gave moments to 7 of 18 that have no magnetic order, and made weak magnets' moments several times too large. Its competing phases and elements may have used any of our builds. Put on one zero, their energies agreed within 0.13 meV per atom in nine of ten, but about one magnetic run in fifty ended in another state."}, "notes": ["The moments are spins alone, and a site's is that within a sphere whose radius is about 0.4 of its atom's shortest bond.", "The values with spin–orbit coupling rest on a further run, with no atom moved and the spins started along c. All the others leave it out."], "caution": "Some of these results are doubtful; see the notes after them.", "values": {"magnetic_order": "ferromagnetic", "kind_of_order_is_decided_in_this_method": false, "net_moment_μB_per_formula_unit": 2.92, "magnetisation_T": 0.096, "site_moments_μB": {"Sc": 0.08, "Ni": 0.05}, "spin_polarisation_at_fermi_level_percent": -32, "with_spin_orbit": {"net_spin_moment_μB_per_formula_unit": 2.81}, "without_it_on_the_same_k_points": {"net_spin_moment_μB_per_formula_unit": 2.91}, "list_of_orders": [{"order": "parallel spins", "energy_meV_per_magnetic_atom": 0}, {"order": "no moments", "energy_meV_per_magnetic_atom": 4.6}]}, "structure": {"cell": {"a": 8.932}, "sites": [["Sc", "24g", 0, 0.186, 0.2943], ["Ni", "12e", 0.1307, 0, 0.5], ["Au", "2a", 0, 0, 0]], "relaxed_in": "r²SCAN", "starting_structure": "a calculated one from the Alexandria database"}, "ground_state": {"method": "r²SCAN", "program": "dft", "energy_above_hull_meV_per_atom": 38}, "notes_on_the_results": {"notes": ["By their coarse meshes of k-points, the list's energies can be several meV off.", "The polarisation is averaged over about 0.1 eV, and is negative since it favours the minority spin.", "The magnetic order is undecided, since a rougher run with opposed spins, which are slight within the atomic spheres, ended near or below parallel spins and wasn't followed up. The values are for the lowest of the other states. DFT often gives a metal weak moments that the real one lacks, so this one's may not be real.", "No state is clearly lower than this one, of those found from eight collinear starts. The list's distances and energies, per Sc or Ni atom, are from rougher runs with fewer k-points, on the structure relaxed from parallel spins. With the full k-points, and relaxed only where that promised a gain, the best other state lies 4.5 meV per Sc or Ni atom higher. One rougher run, whose opposed spins are slight within the atomic spheres, ended 1.6 meV per Sc or Ni atom above parallel spins, and isn't counted among the other states. So parallel spins may lead by less or not at all."]}}